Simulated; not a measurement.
{"formula": "PtCd", "space_group": "P4/mmm", "property": "orbital make-up of the electronic states", "method": {"name": "r²SCAN, with Löwdin's projections of the states", "program": "our DFT code", "known_error": "In our tests on 61 crystals, our DFT code and VASP agreed within 0.05 eV on a centre and 1 point on a share nine times in ten, but another choice of orbitals often changes a share by 10 to 60% of itself, and typically moves a centre by 0.1 eV, or by 0.3 for an early metal's d and 0.7 for a metal's p."}, "notes": ["Our DFT code projects the states on free atoms' orbitals, made orthogonal by Löwdin's method, and our own script averages over energy, so counts and shares are approximate.", "A shell's centre is the mean energy of the middle 80% of its filled states, over all its element's atoms, and its marks are the means around their 10% and 90% points. Its count includes its share of the bonds, so a formally empty shell has one too.", "In our tests against measurement (in arXiv:1505.05245 and arXiv:2007.11150), r²SCAN put the d states of Zn and Cd 1.6 to 3.2 eV too high.", "Energies are from the Fermi level, and states are counted down to −12 eV, or −17 for Cd 4d. A shell may have gaps between its marks, so its centre is a mean and needn't be a level. Weight in a distant band can pull a mark far out, and the centre too.", "Densities of states are of both spins, and are converged to about 5%, except beside narrow peaks and in dips. Those at the Fermi level are averaged over about 0.1 eV, so beside a steep edge they take in its tail.", "These states are calculated without spin–orbit coupling, which would split Pt 5d."], "caution": "Some of these results are doubtful; see the notes after them.", "structure": {"cell": {"a": 2.978, "c": 3.838}, "sites": [["Pt", "1a", 0, 0, 0], ["Cd", "1d", 0.5, 0.5, 0.5]], "relaxed_in": "r²SCAN", "starting_structure": "a calculated one from the Materials Project"}, "values": {"filled_shells": {"Pt 5d": {"electrons_per_atom": 9.4, "centre_eV": -2.82, "lower_mark_eV": -4.8, "upper_mark_eV": -1.4}, "Cd 4d": {"electrons_per_atom": 10.0, "centre_eV": -9.01, "lower_mark_eV": -9.5, "upper_mark_eV": -8.2}}, "states_at_the_fermi_level_per_eV_per_atom": 0.26, "mean_states_per_eV_per_atom_in_ranges_from_the_fermi_level": {"−1.5 to 0 eV": 0.46, "−0.3 to 0 eV": 0.28, "0 to 0.3 eV": 0.22, "0 to 1.5 eV": 0.27}, "shares_at_the_fermi_level_percent": {"Pt 5d": 42, "Cd 4d": 2, "the rest": 56}, "states_at_the_fermi_level_per_eV_per_atom_of_its_element": {"Pt 5d": 0.21, "Cd 4d": 0.009}}, "ground_state": {"method": "r²SCAN", "program": "our DFT code", "energy_above_hull_meV_per_atom": 0, "magnetic_order": "none"}, "notes_on_the_results": {"notes": ["Within 1.5 eV of the Fermi level the density of states, per eV and atom and averaged over about 0.1 eV, is highest (1.46) at the lower end of that range. Within 1.5 eV of the Fermi level it is lowest (0.20) at +0.45 eV.", "The rest of the states lies in shells that aren't named, such as most elements' outer s, or in no orbital, as between the atoms. At the Fermi level it is so large that the named shells are a poor description. Most metals' empty p shells aren't projected on, so their neighbours' counts and shares take in part of that weight."]}, "run_times": {"this_property": ["Our DFT code, r²SCAN single point with density of states (2 atoms, 1,296 k-points, 8,228-point k-mesh for the density of states): 8 s on 4 vCPUs (AMD EPYC)."]}}